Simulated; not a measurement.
{"title": "Diffusion of V through IrSi, by Ir vacancies", "series": ["Guests in IrSi, on the Ir site", "V in silicides, on a metal's site"], "method": "Plane-wave PAW DFT in our DFT code, in a neutral periodic cell of the ideal crystal, of fixed size, at 0 K, with no zero-point energy or spin–orbit coupling. The learned potential PET-OMat-S 1.0 proposed starting structures, and gives none of the values. r²SCAN relaxed them with quicker settings: a 2×2×2 k-mesh, a smearing of 0.2 eV, coarser grids, larger cores for a host's late metals, and plane waves that fade out around 390 eV. r²SCAN's energies are single points at those structures, on a 6×6×5 mesh (interpolated from a coarser one) with that cutoff at 570 eV and a search for lower electronic and magnetic states, and are extrapolated from a smearing of 0.1 eV to none. PBEsol, RPBE and optB86b-vdW gave single points on the coarse mesh, with spin only where r²SCAN has moments and with those structures stretched to each one's own lattice, and take r²SCAN's correction for the mesh.", "search": "The potential found 22 forms and tried 128 paths between them. r²SCAN then made 16 relaxations, screened the saddles that could matter by single points, and made 17 climbing-image elastic bands, from bent starts. No saddle's vibrations were calculated. The search allows one vacancy, within 5.1 Å of the guest, and at most one host atom on a wrong site, so it leaves out clusters of vacancies. This is diffusion through the perfect lattice, while in a real film grain boundaries are often much faster.", "definitions": "The migration barrier is the highest saddle of the lowest path found on which the guest can travel without end, over the defect's lowest form. The pair has to travel as a whole, so the vacancy must also get round the guest, or leave it and come back. A binding energy is positive where the two attract. The activation energies are the highest saddle over the lone guest on its site, with and without the cost of making the vacancy, and hold at low temperature while few guests are paired. But where a vacancy costs less than the binding energy, most guests on these sites are paired in equilibrium, so the one with equilibrium vacancies counts from the pair, and equals the migration barrier. Clusters aren't allowed for. A guest that prefers another sort of site has to pay that difference too. A removed host atom goes to a reservoir at either of two limits. Each is where the host meets that pure element (face-centred cubic Ir; diamond-cubic Si) or, if that comes first, where the other element's vacancies cost nothing. Each method has its own limits, which are named as in r²SCAN. These are outer bounds, which ignore antisites, the host's other compounds and any that the guest would form. A relaxation volume is by how much the defect would swell the crystal at a fixed shape (which the bulk modulus also assumes), and directions are on the conventional cell's three axes.", "known_errors": "Against measurements, the main method's activation energies with equilibrium vacancies, taken at a pure element's chemical potential or midway between the two and not at these records' narrower limits, were 51% off on average (2.25 eV, and at worst 101% too high, for Mo in MoSi₂) for 10 cases in TiC, ZrC, NbC, NiAl, MoSi₂, TiSi₂, CoSi₂ and TiN, and 9 were too high. That misses our mark for the values. The other functionals erred alike. The cell's size and the search's limits explain a part. The rest, which wasn't tested, is probably that real samples are off stoichiometry, and diffuse by clusters of defects or along boundaries. So diffusion in a real film may be many decades faster. The barrier wasn't checked apart from the other terms. In tests, a final mesh 1.6 times as dense moved 9 barriers by 0.01 eV on average (0.4% of their size, and 0.03 eV at most), and 21 vacancies' formation energies by 0.03 eV on average (1.4% of their size, and 0.13 eV at most). Cells of twice the size moved 14 barriers by 0.09 eV on average (3.0% of their size, and 0.39 eV at most), and 12 vacancies' formation energies by 0.07 eV on average (2.3% of their size, and 0.29 eV at most). VASP in our DFT code's place moved 7 barriers by 0.01 eV on average (0.3% of their size, and 0.02 eV at most), and 4 vacancies' formation energies by 0.01 eV on average (0.3% of their size, and 0.02 eV at most). The search can miss a lower path or form. Of 53 routes that a test searched again, twice as hard and with other potentials, 4 ended with a saddle or a resting form over 0.1 eV lower, and 2 with one that much higher, by up to 23% of the barrier. Binding energies are less sure in proportion. The denser mesh moved 7 of them by 0.03 eV on average (9% of their size, and 0.06 eV at most), and the larger cells moved 10 by 0.04 eV (10%, and 0.14 eV at most).", "doubts": ["Some of these results are doubtful; see the notes after them."], "host": {"name": "IrSi", "structure": "MnP type", "space_group": "Pnma (62)", "r²SCAN lattice constants, Å": [5.54, 3.259, 6.265], "r²SCAN bulk modulus, GPa": 242, "supercell": "96 sites, at least 11.61 Å from their images", "formation energy, eV per atom": {"r²SCAN": -0.73, "PBEsol": -0.73, "RPBE": -0.66, "optB86b-vdW": -0.65}, "r²SCAN mean Bader charges, e": {"Ir": -1.32, "Si": 1.32}, "r²SCAN chemical potentials, in eV from the pure elements'": {"Ir-rich": {"Ir": 0.0, "Si": -1.46}, "Si-rich": {"Ir": -1.46, "Si": 0.0}}}, "values": {"migration barrier, eV": {"r²SCAN": 3.2, "PBEsol": 3.16, "RPBE": 2.88, "optB86b-vdW": 2.89}, "vacancy's formation energy, eV": {"against pure Ir": {"r²SCAN": 1.83, "PBEsol": 1.8, "RPBE": 1.65, "optB86b-vdW": 1.65}, "Ir-rich": {"r²SCAN": 1.83, "PBEsol": 1.8, "RPBE": 1.65, "optB86b-vdW": 1.65}, "Si-rich": {"r²SCAN": 0.37, "PBEsol": 0.34, "RPBE": 0.32, "optB86b-vdW": 0.36}}, "activation energy with equilibrium vacancies, eV": {"Ir-rich": {"r²SCAN": 4.89, "PBEsol": 4.81, "RPBE": 4.4, "optB86b-vdW": 4.42}, "Si-rich": {"r²SCAN": 3.43, "PBEsol": 3.35, "RPBE": 3.07, "optB86b-vdW": 3.12}}, "binding energy of the lowest pair, eV": {"r²SCAN": 0.15, "PBEsol": 0.15, "RPBE": 0.13, "optB86b-vdW": 0.13}, "activation energy at a fixed concentration of vacancies, eV": {"r²SCAN": 3.06, "PBEsol": 3.01, "RPBE": 2.75, "optB86b-vdW": 2.76}, "r²SCAN binding energy of a pair 4.5 Å apart, partly with the quicker settings, eV": 0.01, "the path's highest hop that moves the guest": {"in which": "the guest moves 4.35 Å", "its top over the lowest pair, eV": {"r²SCAN": 3.03, "PBEsol": 3.06, "RPBE": 2.69, "optB86b-vdW": 2.78}}, "directions": "That barrier is for travel within the (0 1 1) plane or any equivalent. A vacancy that goes further than 5.1 Å from the guest wasn't tried, and might open more directions at that barrier.", "migration barrier in all three dimensions (an upper bound), eV": {"r²SCAN": 3.24, "PBEsol": 3.23, "RPBE": 2.88, "optB86b-vdW": 2.91}, "agreement": "r²SCAN, PBEsol, RPBE and optB86b-vdW put the migration barrier from 2.88 to 3.20 eV, a spread of 10% of r²SCAN's value."}, "rates": {"about": "Each is log₁₀ of a rate in s⁻¹, as ν exp(−E/kT) with that functional's energy. ν is 3 THz, the frequency in a sine-shaped well of the limiting hop's r²SCAN height, length and mass. That leaves out the entropy and the number of equivalent hops, which can add two or more decades, and an error of 0.1 eV is 0.75 decades at 400 °C.", "one pair's passages over the highest saddle": {"100 °C": {"r²SCAN": -30.8, "PBEsol": -30.2, "RPBE": -26.4, "optB86b-vdW": -26.6}, "400 °C": {"r²SCAN": -11.5, "PBEsol": -11.2, "RPBE": -9.1, "optB86b-vdW": -9.2}, "800 °C": {"r²SCAN": -2.6, "PBEsol": -2.4, "RPBE": -1.0, "optB86b-vdW": -1.1}}}, "the lowest form, in r²SCAN": {"form": "The guest is on a site of Ir, 0.07 Å from its centre. Empty site: Ir (4.1 Å from the guest).", "guest's nearest atoms' distances, Å": {"Si": [2.45, 2.51, 2.55, 2.57, 2.6, 2.61], "Ir": [2.71, 2.81, 2.84, 2.9, 3.12]}, "guest's Bader charge, e": 1.14, "guest's Bader volume, Å³": 9.8, "guest's moment, μB": 1.33, "relaxation volume, Å³": -4.4, "atoms around the guest (x y z from it, Å)": "Si -1.08 1.54 1.57; Si -1.08 -1.66 1.55; Si 0.93 0.06 2.37; Si -1.91 -0.02 -1.72; Si 1.82 1.67 -0.80; Si 1.77 -1.72 -0.85; Ir 2.65 -0.06 0.59; Ir -2.74 -0.02 0.60; Ir -0.04 1.50 -2.41; Ir -0.04 -1.53 -2.46; Ir 0.00 3.12 0.15; Ir -0.02 -3.22 0.07"}, "the highest saddle, in r²SCAN": {"on a hop in which": "an atom of Ir moves 2.93 Å", "that atom's nearest atoms' distances, Å": {"Si": [2.29, 2.31, 2.49, 2.67], "Ir": [2.73]}, "guest's nearest atoms' distances, Å": {"Si": [2.46, 2.48, 2.56, 2.56, 2.58, 2.58], "Ir": [2.79, 2.81, 2.81, 2.86, 3.14]}, "guest's Bader charge, e": 1.09, "guest's Bader volume, Å³": 9.9, "guest's moment, μB": 1.2, "relaxation volume, Å³": 1.3, "atoms around the guest (x y z from it, Å)": "Si -1.02 1.51 1.65; Si -1.02 -1.60 1.60; Si 1.00 -0.04 2.35; Si 1.82 1.66 -0.72; Si -1.93 -0.03 -1.70; Si 1.77 -1.72 -0.77; Ir 2.71 -0.04 0.66; Ir -0.02 1.46 -2.40; Ir -2.75 0.02 0.61; Ir -0.06 -1.58 -2.39; Ir 0.15 3.13 0.17; Ir -0.01 -3.20 0.15"}, "path": {"about": "Energies here are r²SCAN's with the quicker settings, over form A, which is the lowest with the final ones. These hops can be repeated without end, and each round advances the guest by 2.77 Å along [1 0 0] on average.", "forms": {"A": {"energy, eV": 0.0, "form": "The guest is on a site of Ir, 0.07 Å from its centre. Empty site: Ir (4.1 Å from the guest)."}, "B": {"energy, eV": 0.17, "form": "The guest is on a site of Ir, 0.13 Å from its centre. Empty site: Ir (4.6 Å from the guest)."}, "C": {"energy, eV": 0.13, "form": "The guest is on a site of Ir, 0.13 Å from its centre. Empty site: Ir (4.3 Å from the guest)."}, "D": {"energy, eV": 0.09, "form": "The guest is on a site of Ir, 0.15 Å from its centre. Empty site: Ir (4.3 Å from the guest)."}, "E": {"energy, eV": 0.14, "form": "The guest is on a site of Ir, 0.11 Å from its centre. Empty site: Ir (4.6 Å from the guest)."}}, "hops": [{"from": "A", "to": "B", "in which": "an atom of Ir moves 2.66 Å", "top, eV": 2.99}, {"from": "B", "to": "C", "in which": "an atom of Ir moves 2.93 Å", "top, eV": 3.23}, {"from": "C", "to": "D", "in which": "the guest moves 4.35 Å", "top, eV": 3.06}, {"from": "D", "to": "E", "in which": "an atom of Ir moves 2.89 Å", "top, eV": 3.15}, {"from": "E", "to": "A", "in which": "an atom of Ir moves 2.63 Å", "top, eV": 3.08}]}, "notes_on_the_results": {"doubts": ["A host atom's hop limits the path, and atoms can take wrong sites well under its top. Cycles with two host atoms on wrong sites weren't tried, so the barrier is an upper bound."]}, "run_times": ["r²SCAN relaxation of the perfect supercell, in our DFT code (96 atoms): 40 s on 16 vCPUs (AMD EPYC).", "r²SCAN single points at the full cutoff, on the fine mesh with a search for lower electronic states, and on the coarse mesh, in our DFT code, 11 runs (95 to 96 atoms): 26 to 37 s each on one H100.", "single points in PBEsol, RPBE, optB86b-vdW, in our DFT code, 4 runs (95 to 96 atoms): 10 to 156 s each on one H100.", "relaxations of a reference crystal or molecule in each functional, in our DFT code, 8 runs (1 to 8 atoms): 5 to 105 s each on 8 vCPUs (AMD EPYC, AMD EPYC 9755).", "a search for forms and paths with the learned potential PET-OMat-S 1.0, which only proposes structures (95 atoms): 1,629 s on 8 vCPUs (AMD EPYC).", "a stretch of the search for the lowest path, which is many r²SCAN relaxations and elastic bands, in our DFT code (95 atoms): 673 s on one H100.", "a search for single sites' forms with the learned potential PET-OMat-S 1.0, which only proposes structures, 2 runs (95 to 96 atoms): 54 to 237 s each on 4 vCPUs (AMD EPYC, Intel Xeon).", "r²SCAN relaxations of one site, in our DFT code, 2 runs (95 to 96 atoms): 61 to 219 s each on 8 vCPUs (AMD EPYC, AMD EPYC 9755)."]}